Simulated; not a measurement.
{"compound": "Al(C3H9As)Cl3", "formula": "C3H9AlAsCl3", "g_per_mol": 253.4, "ligands_with_charges_guessed_from_their_bond_lengths": {"C3H9As": "C[As](C)C, bound by 1 As in the start", "Cl": "[Cl-], bound by 1 Cl in the start"}, "crystal": "This packing is hypothetical. The start is the measured structure of Ga(C3H9As)Cl3 (at 120 K, Cheng et al., 2007, doi:10.1021/ic700895r; COD 4339914), with its Ga replaced by Al. A real crystal of the compound, if there is one, may pack or join in another way, which would probably make it less volatile. As it's used here, it's in P2_1/m and is made of molecules, with 2 C3H9AlAsCl3 in a primitive cell.", "method": "Plane-wave PAW DFT in VASP 6.6.1, at 520 eV, without spin–orbit coupling. rev-vdW-DF2 relaxed the crystal, with its cell and in its starting symmetry unless a mode at Γ proved clearly unstable, and the free molecule. r²SCAN-D4, r²SCAN+rVV10 and, in all but the dearest crystals, PBE0-D4 are single points on those structures. The compound is taken to stay this crystal and to evaporate whole: melting, other crystal forms, the loss of a ligand and decomposition weren't calculated, so a value doesn't show that it can be sublimed. Each molecule is in a cube that keeps it over 9 Å from its images, with a dipole correction. The crystal's k-mesh is 3×2×2 for its energies, in a primitive cell of 6.4×7.8×10.1 Å. PBE0's exact exchange is cut off at 7 Å in both phases. No larger or smaller molecule was tried in the vapour. Every method shares rev-vdW-DF2's harmonic vibrations. The crystal has no thermal expansion or disorder, which overstates the entropy of sublimation and the pressure. The gas is ideal, with one conformer and any mirror image. Above its melting point the real pressure is the liquid's, which is lower. The vibrations come from finite differences, of 0.015 Å in the gas and 0.015 Å in the crystal, in a cell of 136 atoms at one k-point, with Phonopy and no dipole–dipole correction. Imaginary modes count as real, and none as under 8 cm⁻¹. By our own approximation, each group that can turn has a weak further spring, so that its entropy tends to a free rotor's and doesn't grow without limit.", "known_errors": ["In a check against measurements, rev-vdW-DF2 met our marks for enthalpies and temperatures, but missed our mark for changes between like compounds. They're mostly halides, carbonyls, cyclopentadienyls and β-diketonates, with no amide or alkoxide. Some vibrations, single points and gases' shapes were redone after its first scores.", "On 69 measured crystals the enthalpy's mean error was 13% in rev-vdW-DF2, 13% in r²SCAN-D4, 19% in r²SCAN+rVV10 and 11% in PBE0-D4, with biases of +8%, +3%, +17% and +3%. Part of that is the measurements', as two of one compound differ by 13% on average, in the 39 that have several. In rev-vdW-DF2 the change between 92 like pairs was off by 14 kJ/mol (81% of its mean size), with the right sign in 40 of the 53 changes of 10 kJ/mol or more.", "On 29, the kelvins at which a measured pressure is reached were off by 8%, 12%, 8% and 12%, in that order of methods, and the pressures by a mean 1.0, 1.6, 1.0 and 1.7 powers of ten. For the 16 metal-organics, hypothetical packings included, log10 of the calculated pressure over the measured one averaged +1.2, +1.9, +0.1 and +2.4, and 9 M(acac)3's entropies of sublimation were 12 to 20% too high, which r²SCAN+rVV10's high enthalpies offset.", "Hypothetical packings were off by 24% in 25 enthalpies and 15% in 6 temperatures, in rev-vdW-DF2. The worst temperature, ZrBr4's, was off by -44%.", "A second DFT program, our DFT code, repeated 44 early crystals' static energies on the same structures. It differed by a mean 1.5% in r²SCAN+rVV10, but was always lower in rev-vdW-DF2: by 4 to 7% for compounds with carbon, and by up to 18% for halides.", "In small crystals, 680 eV (six tested) or finer grids (five) moved the static energies by 0.6% at most. Another 3 Å on the least vacuum and the mesh's least repeat (eleven) moved them by up to 0.3%, or 2% in SbI3. A larger cell for the vibrations moved six crystals' entropies by up to 1.6%, and their lowest optical modes by up to 7%, but in 39 whose first cell had forces of over 0.04 eV/Å it moved the entropy by up to 6%, and in 17 of those a low mode by 10 to 58%. ", "For a random 30 early molecules of over 35 atoms, a longer search of the gas's shapes, from another seed, gained at most 0.6 kJ/mol (0.3% of the static energy). "], "spin": {"net_unpaired_electrons": "0", "about": "No other spin of the crystal's own molecule was calculated."}, "sublimation": [{"change": "Al(C3H9As)Cl3, crystal → Al(C3H9As)Cl3, gas", "static_energy_kJ_per_mol": {"rev-vdW-DF2": 107.1, "r²SCAN-D4": 98.5, "r²SCAN+rVV10": 106.9, "PBE0-D4": 106.2, "range": "8.6 kJ/mol, 8% of their mean size"}, "enthalpy_at_298_K_kJ_per_mol": {"rev-vdW-DF2": 101.8, "r²SCAN-D4": 93.2, "r²SCAN+rVV10": 101.5, "PBE0-D4": 100.9, "range": "8.6 kJ/mol, 9% of their mean size"}, "entropy_at_298_K_and_1_bar_J_per_mol_K": 212, "zero_point_change_kJ_per_mol": -3.5}], "vapour_pressure_over_the_crystal": {"°C": [25, 50, 100, 150], "log10_Pa": {"r²SCAN-D4": [-0.3, 1.0, 3.0, 4.5], "r²SCAN+rVV10": [-1.7, 3.5], "PBE0-D4": [-1.6, -0.3, 1.9, 3.5]}, "K_at_which_it_is_133_Pa_(1_Torr)": {"rev-vdW-DF2": 383, "r²SCAN-D4": 350, "r²SCAN+rVV10": 382, "PBE0-D4": 379, "range": "33 K, 9% of their mean size"}}, "parts_of_the_first_static_energy_kJ_per_mol": {"parting_the_rigid_molecules_in_rev-vdW-DF2": 121.1, "their_relaxing_in_the_gas_in_rev-vdW-DF2": -13.9, "the_D4_term_of_r²SCAN-D4": 44.5, "the_D4_term_of_PBE0-D4": 84.1}, "in_rev-vdW-DF2": {"mean_bonds_Å": {"relaxed_crystal": {"Al–Cl": 2.146, "Al–As": 2.499}, "gas": {"Al–Cl": 2.126, "Al–As": 2.517}}, "crystal": {"density_g_per_cm3": 1.794, "short_contacts_between_molecules_Å": {"Cl···H": 2.72, "Cl···C": 3.64, "As···Cl": 3.94, "Cl···Al": 4.08}, "lowest_optical_modes_at_Γ_cm-1": "41 45 51 52 55 58 62 64 73 85 86 92", "space_group": "P2_1/m", "hall_symbol": "-P 2yb", "cell_Å_and_degrees": [6.42, 10.113, 7.827, 90.0, 112.639, 90.0], "fractional_sites": "As 0.9387 0.7500 0.2463; Cl 0.2630 0.7500 0.9327; Cl 0.7433 0.5751 0.7921; Al 0.9245 0.7500 0.9227; C 0.2422 0.7500 0.4394; C 0.7864 0.5986 0.3015; H 0.3313 0.8390 0.4238; H 0.2302 0.7500 0.5757; H 0.8695 0.5075 0.2850; H 0.6102 0.5987 0.2025; H 0.7942 0.6081 0.4438"}, "gas": {"Al(C3H9As)Cl3": {"search": "The learned potential OrbMol-v2 relaxed 16 shaken starts, with any groups turned, and no other isomer tried. DFT relaxed the shape that it has in the crystal's start, and the potential's lowest. The second ended lower, by 3.8 kJ/mol.", "ligand_atoms_at_bonding_distance": "Al has 1 As and 3 Cl", "dipole_D": 7.34, "symmetry_within_0.3_Å": {"symmetry_number": 3}, "lowest_modes_cm-1": "19 38 38 104 104 110 128 147 147 156 156 188", "structure_Å": "As 0.800 0.830 0.703; Cl -1.675 0.644 -1.912; Cl 0.729 -2.016 -1.510; Cl -1.886 -1.564 0.935; Al -0.691 -0.717 -0.607; C -0.131 2.223 1.714; C 2.094 1.838 -0.366; C 1.915 -0.041 2.056; H -0.815 1.739 2.424; H -0.710 2.835 1.011; H 0.596 2.846 2.251; H 1.544 2.445 -1.096; H 2.738 1.125 -0.896; H 2.698 2.482 0.287; H 2.528 0.708 2.574; H 1.258 -0.554 2.770; H 2.556 -0.778 1.557"}}}, "run_times": ["r²SCAN single point on a molecule, to choose its spin, in VASP (17 atoms): 39 s on 16 vCPUs (Intel Xeon).", "rev-vdW-DF2 relaxation of a crystal and its cell in VASP (34 atoms): 133 s on 16 vCPUs (AMD EPYC).", "rev-vdW-DF2 force constants of a crystal by finite differences in VASP (136 atoms): 5,930 s on 16 vCPUs (Intel Xeon).", "phonons and free energies from the force constants, in Phonopy (34 atoms): 4 s on 4 vCPUs (AMD EPYC).", "single points on a crystal, up to r²SCAN+rVV10, in VASP (34 atoms): 93 s on 16 vCPUs (Intel Xeon).", "single points on a crystal, up to PBE0, in VASP (34 atoms): 427 s on 16 vCPUs (AMD EPYC).", "rev-vdW-DF2 single point on a molecule in its crystal's shape, in VASP (17 atoms): 49 s on 16 vCPUs (AMD EPYC).", "a search of a molecule's shapes, with the learned potential OrbMol-v2 (17 atoms): 22 s on 8 vCPUs (AMD EPYC).", "rev-vdW-DF2 relaxation of a molecule in VASP, 2 runs (17 atoms): 160 to 222 s each on 16 vCPUs (AMD EPYC).", "rev-vdW-DF2 force constants of a molecule by finite differences in VASP (17 atoms): 736 s on 16 vCPUs (Intel Xeon).", "single points on a molecule, up to r²SCAN+rVV10, in VASP (17 atoms): 170 s on 16 vCPUs (AMD EPYC).", "single points on a molecule, up to PBE0, in VASP (17 atoms): 87 s on 16 vCPUs (AMD EPYC)."]}